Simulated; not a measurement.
{"series": "Films of Ru2B3 (space group P6_3/mmc) with diffuse faces", "what_changes": "the face and the current's direction", "about": "These values are gathered from the members' own records, and the series may have further members that aren't given here. A pair of members is compared in the methods that have both. The methods disagree on it if two put it in opposite orders, each by more than any stated margin, and it's otherwise too close to tell if one is within that margin. Signs are counted likewise. A percentage is null where the mean size is within the margin. Agreement between methods doesn't show that they're right.", "quantities": [{"quantity": "the resistivity at 10 nm and 295 K, in µΩ cm", "methods_and_checks": ["Plane-wave PAW DFT, on perfect crystals, each at its functional's own 0 K lattice. Each film or square line is a flawless single crystal at 295 K, with the bulk's bands, and with walls that are assumed to scatter every electron diffusely. Grain boundaries, liners, surface states and confinement are left out, so the narrowest widths only show that model's limit. It's solved in the relaxation-time approximation, in which each state takes the transport time of the nearest patch of the Fermi surface in the bulk's full Boltzmann solution for scattering by phonons. A mean is over 192 evenly spread orientations, as for long grains in series. This model passed its lab check on elemental metals' films. With diffuse faces the main method differed from 16 measured rises in resistivity of thin single-crystal films, of 6 elemental metals and nearly all from one laboratory, by 39% on average (12 too low), where our limit for passing is 50%, and gave about half of the one magnet's. It differed from 12 less certain values by a factor of 1.5 on average. An earlier study of this model missed a stricter limit on more films. Lines are unchecked. No compound has a firm check. The indices count a conventional cell whose a, b and c are 2.91, 2.91 and 12.76 Å."], "members": [{"member": "(0001), with the current along [11-20]", "r²SCAN": 6.25, "PBEsol": 6.31, "RPBE": 6.69, "r²SCAN with spin–orbit coupling": 5.93}, {"member": "(0001), with the current at right angles to [11-20]", "r²SCAN": 6.25, "PBEsol": 6.31, "RPBE": 6.69, "r²SCAN with spin–orbit coupling": 5.93}, {"member": "(10-10), with the current along [-12-10]", "r²SCAN": 8.82, "PBEsol": 8.74, "RPBE": 9.34, "r²SCAN with spin–orbit coupling": 8.91}, {"member": "(10-10), with the current at right angles to [-12-10]", "r²SCAN": 11.6, "PBEsol": 11.3, "RPBE": 12.5, "r²SCAN with spin–orbit coupling": 11.8}, {"member": "(11-20), with the current along [1-100]", "r²SCAN": 14.4, "PBEsol": 14.6, "RPBE": 14.9, "r²SCAN with spin–orbit coupling": 14.4}, {"member": "(11-20), with the current at right angles to [1-100]", "r²SCAN": 12.2, "PBEsol": 11.9, "RPBE": 13.2, "r²SCAN with spin–orbit coupling": 12.5}, {"member": "(10-11), with the current along [-12-10]", "r²SCAN": 8.87, "PBEsol": 8.8, "RPBE": 9.39, "r²SCAN with spin–orbit coupling": 8.96}, {"member": "(10-11), with the current at right angles to [-12-10]", "r²SCAN": 14.8, "PBEsol": 14.5, "RPBE": 15.6, "r²SCAN with spin–orbit coupling": 15.0}], "agreement": {"margin": 0.1, "all methods": {"on_each_member's_sign": {"agree": 8, "disagree": 0}, "on_each_pair's_order": {"agree": 25, "disagree": 0, "too_close_to_tell": 3}}, "PBEsol against r²SCAN": {"on_each_member's_sign": {"agree": 8, "disagree": 0}, "on_each_pair's_order": {"agree": 25, "disagree": 0, "too_close_to_tell": 3}, "mean_difference": -0.0912, "mean_absolute_difference_as_percent_of_the_mean_size": 1.6, "mean_absolute_difference_in_changes_between_members_as_percent_of_their_mean_size": 5.6}, "RPBE against r²SCAN": {"on_each_member's_sign": {"agree": 8, "disagree": 0}, "on_each_pair's_order": {"agree": 26, "disagree": 0, "too_close_to_tell": 2}, "mean_difference": 0.64, "mean_absolute_difference_as_percent_of_the_mean_size": 6.2, "mean_absolute_difference_in_changes_between_members_as_percent_of_their_mean_size": 6.3}, "r²SCAN with spin–orbit coupling against r²SCAN": {"on_each_member's_sign": {"agree": 8, "disagree": 0}, "on_each_pair's_order": {"agree": 26, "disagree": 0, "too_close_to_tell": 2}, "mean_difference": 0.03, "mean_absolute_difference_as_percent_of_the_mean_size": 1.8, "mean_absolute_difference_in_changes_between_members_as_percent_of_their_mean_size": 6.6}}}]}